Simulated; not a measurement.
{"formula": "LiAuBr4", "space_group": "P2_1/c", "property": "orbital make-up of the electronic states", "method": {"name": "r²SCAN+rVV10, with Löwdin's projections of the states", "program": "our DFT code", "known_error": "In our tests on 61 crystals, our DFT code and VASP agreed within 0.05 eV on a centre and 1 point on a share nine times in ten, but another choice of orbitals often changes a share by 10 to 60% of itself, and typically moves a centre by 0.1 eV, or by 0.3 for an early metal's d and 0.7 for a metal's p."}, "notes": ["Our DFT code projects the states on free atoms' orbitals, made orthogonal by Löwdin's method, and our own script averages over energy, so counts and shares are approximate.", "A shell's centre is the mean energy of the middle 80% of its filled states, over all its element's atoms, and its marks are the means around their 10% and 90% points. Its count includes its share of the bonds, so a formally empty shell has one too.", "Energies are from the valence-band top, and states are counted down to −12 eV, or −17 for Br 4p. A shell may have gaps between its marks, so its centre is a mean and needn't be a level. Weight in a distant band can pull a mark far out, and the centre too.", "The shares of the highest filled and the lowest empty state are means over any states that are degenerate with them. Those within 0.3 eV can differ, since a flatter band nearby can outweigh that state.", "The rest of the states lies in shells that aren't named, such as most elements' outer s, or in no orbital, as between the atoms. Most metals' empty p shells aren't projected on, so their neighbours' counts and shares take in part of that weight.", "These states are calculated without spin–orbit coupling, which would split Au 5d and Br 4p.", "The remaining notes are on the crystal's structure and ground state.", "In our tests on compounds of Rh, Ir, Pd, Pt or Au with oxygen or a halogen, the gap in r²SCAN+rVV10 was typically 30 to 50% narrower than HSE06's, which may itself be too wide."], "caution": "The crystal's structure or ground state is in some doubt; see the notes after the results.", "structure": {"cell": {"a": 6.584, "b": 4, "c": 13.41, "beta": 116.29}, "sites": [["Li", "2a", 0, 0, 0], ["Au", "2d", 0.5, 0, 0.5], ["Br", "4e", 0.1927, 0.162, 0.8601], ["Br", "4e", 0.2984, 0.5016, 0.1164]], "relaxed_in": "r²SCAN+rVV10", "starting_structure": "a calculated one from the Open Quantum Materials Database"}, "values": {"filled_shells": {"Au 5d": {"electrons_per_atom": 9.2, "centre_eV": -3.79, "lower_mark_eV": -5.3, "upper_mark_eV": -1.3}, "Br 4p": {"electrons_per_atom": 5.4, "centre_eV": -1.75, "lower_mark_eV": -4.4, "upper_mark_eV": -0.4}}, "shares_within_0.3_eV_of_the_valence_band_top_percent": {"Br 4p": 88, "Au 5d": 11, "the rest": 1}, "shares_within_0.3_eV_of_the_conduction_band_bottom_percent": {"Br 4p": 69, "Au 5d": 28, "the rest": 4}, "shares_of_the_highest_filled_state_percent": {"Br 4p": 86, "Au 5d": 12, "the rest": 2}, "shares_of_the_lowest_empty_state_percent": {"Br 4p": 68, "Au 5d": 28, "the rest": 4}}, "ground_state": {"method": "r²SCAN+rVV10", "program": "our DFT code", "energy_above_hull_meV_per_atom": 0, "magnetic_order": "none"}, "notes_on_the_results": {"notes": ["The remaining notes are on the crystal's structure and ground state.", "Learned potentials relaxed some other structures of this formula and put them higher, and DFT didn't calculate them, so one may still be lower."]}, "run_times": {"this_property": ["Our DFT code, r²SCAN+rVV10 single point with density of states (12 atoms, 72 k-points, 630-point k-mesh for the density of states): 24 s on 16 vCPUs (Intel Xeon)."]}}